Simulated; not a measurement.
{"formula": "Pb4GeTeS4", "space_group": "R3m", "property": "relaxed structure and formation energy", "method": {"name": "r²SCAN+rVV10", "program": "dft", "known_error": "On compounds with a large volume per atom in our tests, it missed measured formation enthalpies by 0.06 eV per atom and volumes by 1.7% on average. Its competing phases and elements may have used any of our builds. Put on one zero, their energies agreed within 0.13 meV per atom in nine of ten, but about one magnetic run in fifty ended in another state."}, "notes": ["A learned potential took the relaxation's first steps, and DFT finished it. No distortion of lower symmetry was looked for, except any that an order of spins or orbitals brings, so the crystal may be unstable against one.", "The values with spin–orbit coupling rest on a further run, with no atom moved. All the others leave it out. In our tests on four compounds of Pb, formation energies lay 0.12 eV per atom below measured enthalpies on average without the coupling, and 0.03 below with it.", "The hull is built from a list of measured and predicted phases of these elements, in the same method. Most of those were relaxed by a learned potential and then loosely by DFT, which in a few left the potential's cell as it was.", "Without spin–orbit coupling, which lowers free atoms of Tl, Pb, Bi and Po, the cohesive energy is too high.", "A label such as Pb1 counts that element's sites, in the structure's order.", "The formation energy is relative to fcc Pb, diamond Ge, trigonal Te and orthorhombic S₈.", "Our list of phases has no other structure of this formula, so none was compared.", "Its two gaps alone don't show whether spin–orbit coupling has inverted the bands.", "Without spin–orbit coupling, the gap in r²SCAN+rVV10 of a compound of Pb, Bi or Po can be far wider than the real one, as it is in PbTe and Bi₂Te₃.", "With spin–orbit coupling a gap in r²SCAN+rVV10 is usually too narrow, unless the bands are inverted, so it needn't be nearer the real one than the gap without."], "caution": "Some of these results are doubtful; see the notes after them.", "values": {"formation_energy_eV_per_atom": -0.519, "energy_above_hull_meV_per_atom": 52, "cohesive_energy_eV_per_atom": 3.65, "band_gap_eV": 0.67, "gap_is_direct": true, "least_direct_gap_eV": 0.67, "density_g_per_cm3": 7.27, "volume_Å3_per_atom": 26.43, "magnetic_order": "none", "formation_energy_with_spin_orbit_eV_per_atom": -0.428, "band_gap_with_spin_orbit_eV": 0.29, "least_direct_gap_with_spin_orbit_eV": 0.29, "dimensions_of_bonding": 3, "is_polar": true, "nearest_neighbours_Å": {"Ge–S": 2.88, "Pb–S": 2.88, "Ge–Te": 2.9}, "neighbours": {"Pb1": "3 S at 2.88 Å and 3 Te at 3.31 Å [PbS₃Te₃ octahedron, angles 79 to 93°]", "Pb2, Pb3 and Pb4": "6 S at 2.88 to 3.08 Å [PbS₆ octahedron, angles 86 to 93°]", "Ge": "3 S at 2.88 Å and 3 Te at 2.90 Å", "Te": "3 Ge at 2.90 Å and 3 Pb at 3.31 Å", "S1, S2 and S3": "6 Pb at 2.88 to 3.08 Å", "S4": "3 Ge at 2.88 Å and 3 Pb at 2.88 Å"}, "shortest_distances_of_other_pairs_Å": {"Pb–Ge": 3.95}, "lowest_mixture_of_other_formulas": [{"formula": "PbS", "space_group": "Fm-3m", "share_of_atoms": 0.4, "formation_energy_eV_per_atom": -0.671, "structure_is_from": "the Materials Project"}, {"formula": "Pb2GeS4", "space_group": "P2_1/c", "share_of_atoms": 0.35, "formation_energy_eV_per_atom": -0.586, "structure_is_from": "the Materials Project"}, {"formula": "PbTe", "space_group": "Fm-3m", "share_of_atoms": 0.2, "formation_energy_eV_per_atom": -0.489, "structure_is_from": "the Materials Project"}, {"formula": "Ge", "share_of_atoms": 0.05}], "energy_above_that_mixture_meV_per_atom": 52}, "structure": {"cell": {"a": 4.194, "c": 52.036}, "sites": [["Pb", "3a", 0, 0, 0], ["Pb", "3a", 0, 0, 0.1995], ["Pb", "3a", 0, 0, 0.3997], ["Pb", "3a", 0, 0, 0.7996], ["Ge", "3a", 0, 0, 0.5928], ["Te", "3a", 0, 0, 0.29], ["S", "3a", 0, 0, 0.0965], ["S", "3a", 0, 0, 0.4964], ["S", "3a", 0, 0, 0.6966], ["S", "3a", 0, 0, 0.8962]], "relaxed_in": "r²SCAN+rVV10", "before_relaxation": {"source": "a calculated one, made by putting other elements into a structure from the Materials Project or the Crystallography Open Database and relaxing it with the learned potential PET-OMat", "space_group": "R3m", "cell": {"a": 4.244, "c": 53.027}, "sites": [["Pb", "3a", 0, 0, 0], ["Pb", "3a", 0, 0, 0.1994], ["Pb", "3a", 0, 0, 0.3998], ["Pb", "3a", 0, 0, 0.7996], ["Ge", "3a", 0, 0, 0.5929], ["Te", "3a", 0, 0, 0.2894], ["S", "3a", 0, 0, 0.0954], ["S", "3a", 0, 0, 0.4952], ["S", "3a", 0, 0, 0.6956], ["S", "3a", 0, 0, 0.8951]]}}, "notes_on_the_results": {"notes": ["With a gap as narrow as this crystal's, r²SCAN+rVV10 can put the wrong valley lowest, as it does in Ge.", "Through its 3 Te and 3 S, Pb1 shares edges with 9 Pb and 3 Ge, and corners with 3 Pb (Pb–S–Pb 175°) and 3 Ge. Through its 6 S, Pb2 shares edges with 9 Pb and 3 Ge, and corners with 3 Pb (Pb–S–Pb 175°) and 3 Ge. Through their 6 S, Pb3 and Pb4 each share edges with 12 Pb, and corners with 6 Pb (Pb–S–Pb 175°). Through its 3 Te and 3 S, Ge shares edges with 6 Pb and 6 Ge, and corners with 6 Pb.", "No moments survive from a start with parallel spins.", "The band gap is direct, at the zone-boundary point k = (0.5, 0, 0.5). Here k is in the reciprocal axes of the conventional cell."]}, "run_times": {"relaxation_and_ground_state": ["The learned potential PET-MAD, first guess at the structure, which DFT may not use (10 atoms): 10 s on 4 vCPUs (Intel Xeon).", "r²SCAN+rVV10 single point (10 atoms, 49 k-points, spin-polarised): 7 s on 16 vCPUs (AMD EPYC).", "r²SCAN+rVV10 single point (10 atoms, 25 k-points): 7 s on 4 vCPUs (AMD EPYC 9R45).", "r²SCAN+rVV10 relaxation, 2 runs (10 atoms): 23 s (49 k-points, 8 steps) and 24 s (196 k-points, 7 steps) on 4 vCPUs (Intel Xeon 6975P-C).", "r²SCAN+rVV10 single point with band energies, 2 runs (10 atoms, 49 k-points): 7 s (bands at 8 k-points) and 18 s (bands at 30 k-points) on 4 vCPUs (AMD EPYC).", "r²SCAN+rVV10+SOC single point with band energies, 2 runs (10 atoms, 25 k-points): 8 s (bands at 8 k-points) and 10 s (with a search for the band edges over many further k-points) on 16 vCPUs (AMD EPYC).", "Together these used 13 vCPU-minutes."]}}